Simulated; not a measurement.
{"formula": "TlNbF6", "space_group": "Fm-3m", "property": "band gap under pressure", "method": {"name": "r²SCAN, from cells of slightly less and more volume with the shape and atoms relaxed, at 0 K", "program": "dft", "known_error": "In our tests of r²SCAN on nine mostly stiff crystals without moments, the gap's dE/d ln V was on average 1.0 eV from the measured one and its dE/dP 7 meV per GPa, though a soft crystal's error per GPa can be many times that."}, "notes": ["The slopes leave out spin–orbit coupling, which can change them.", "The remaining notes are on the crystal's structure and ground state.", "The gap of a halide in r²SCAN is typically 25 to 35% too narrow, by our tests."], "caution": "The crystal's structure or ground state is in some doubt; see the notes after the results.", "values": {"gap_slope_with_pressure_meV_per_GPa": -509, "gap_slope_with_log_volume_eV": 7.59, "least_direct_gap_slope_with_log_volume_eV": 7.59, "hydrostatic_bulk_modulus_GPa": 14.9}, "structure": {"cell": {"a": 9.423}, "sites": [["Tl", "4a", 0, 0, 0], ["Nb", "4b", 0.5, 0.5, 0.5], ["F", "24e", 0.2978, 0, 0]], "relaxed_in": "r²SCAN", "starting_structure": "a calculated one from the Open Quantum Materials Database"}, "ground_state": {"method": "r²SCAN", "program": "dft", "energy_above_hull_meV_per_atom": 32, "band_gap_eV": 4.61, "band_gap_with_spin_orbit_eV": 4.56, "magnetic_order": "none"}, "notes_on_the_results": {"notes": ["With 2% less and more volume (steps of 0.02 in ln V), and the shape and atoms relaxed, the pressure changes by +0.32 and −0.28 GPa, which is a bulk modulus of 14.9 GPa.", "The r²SCAN gap changes by −154 meV when squeezed and by +150 meV when stretched, so dE/d ln V is 7.59 eV and dE/dP is −508.8 meV per GPa.", "The gap stays direct, so the least direct gap has nearly the same slope.", "The remaining notes are on the crystal's structure and ground state.", "The crystal lies 32 meV per atom above another structure of this formula, one from our own calculations in space group R-3."]}, "run_times": {"this_property": ["r²SCAN relaxation in a fixed cell, 3 runs (8 atoms, 6×6×6 k-mesh): from 11 s (1 step) to 20 s (3 steps) on 4 vCPUs (Intel Xeon), summing to 48 s.", "r²SCAN single point with band energies, 3 runs (8 atoms, 4×4×4 k-mesh, bands at 22 k-points): 9 to 10 s each on 4 vCPUs (Intel Xeon), summing to 29 s.", "Together these used 5.1 vCPU-minutes."]}}